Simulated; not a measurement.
{"formula": "Ca3Ag2Zn2Sb4", "space_group": "P-3m1", "property": "relaxed structure and formation energy", "method": {"name": "r²SCAN+rVV10", "program": "dft"}, "notes": ["The values with spin–orbit coupling rest on a further run, with no atom moved. All the others leave it out.", "The hull is built from a list of measured and predicted phases of these elements, in the same method. Most of those were relaxed by a learned potential and then loosely by DFT, which in a few left the potential's cell as it was.", "In our tests the cohesive energies of 22 transition metals missed by 0.4 eV per atom on average, and a compound carries its elements' errors in proportion.", "The states at the Fermi level are averaged over about 0.1 eV.", "A label such as Ca1 counts that element's sites, in the structure's order.", "Our list of phases has no other structure of this formula, so none was compared."], "structure": {"cell": {"a": 4.604, "c": 15.233}, "sites": [["Ca", "1a", 0, 0, 0], ["Ca", "2c", 0, 0, 0.2659], ["Ag", "2d", "1/3", "2/3", 0.144], ["Zn", "2d", "1/3", "2/3", 0.5674], ["Sb", "2d", "1/3", "2/3", 0.3866], ["Sb", "2d", "1/3", "2/3", 0.8711]], "relaxed_in": "r²SCAN+rVV10", "before_relaxation": {"source": "a calculated one, made by putting other elements into a structure from the Materials Project or the Crystallography Open Database and relaxing it with the learned potential PET-OMat", "space_group": "P-3m1", "cell": {"a": 4.689, "c": 15.218}, "sites": [["Ca", "1a", 0, 0, 0], ["Ca", "2c", 0, 0, 0.2684], ["Ag", "2d", "1/3", "2/3", 0.1518], ["Zn", "2d", "1/3", "2/3", 0.5708], ["Sb", "2d", "1/3", "2/3", 0.3877], ["Sb", "2d", "1/3", "2/3", 0.8717]]}}, "values": {"formation_energy_eV_per_atom": -0.661, "energy_above_hull_meV_per_atom": 29, "cohesive_energy_eV_per_atom": 3.16, "band_gap_eV": 0.0, "states_at_fermi_level_per_eV_per_atom": 0.07, "unenhanced_sommerfeld_coefficient_mJ_per_K2_per_mol_of_atoms": 0.16, "density_g_per_cm3": 5.66, "volume_Å3_per_atom": 25.43, "magnetic_order": "none", "formation_energy_with_spin_orbit_eV_per_atom": -0.661, "band_gap_with_spin_orbit_eV": 0.0, "states_at_fermi_level_with_spin_orbit_per_eV_per_atom": 0.07, "dimensions_of_bonding": 3, "is_polar": false, "nearest_neighbours_Å": {"Ag–Sb": 2.67, "Zn–Sb": 2.75, "Ca–Sb": 3.23}, "neighbours": {"Ca1": "6 Sb at 3.30 Å and 6 Ag at 3.45 Å", "Ca2": "6 Sb (3 at 3.23 and 3 at 3.38 Å), 3 Ag at 3.24 Å and 3 Zn at 3.68 Å", "Ag": "3 Sb at 2.67 Å and 6 Ca (3 at 3.24 and 3 at 3.45 Å)", "Zn": "4 Sb at 2.75 Å, 3 Zn at 3.36 Å and 3 Ca at 3.68 Å", "Sb1": "4 Zn at 2.75 Å and 3 Ca at 3.23 Å", "Sb2": "3 Ag at 2.67 Å and 6 Ca (3 at 3.30 and 3 at 3.38 Å)"}, "lowest_mixture_of_other_formulas": [{"formula": "CaAgSb", "space_group": "P-62m", "share_of_atoms": 0.545, "formation_energy_eV_per_atom": -0.805, "structure_is_by_analogy": true}, {"formula": "CaZn2Sb2", "space_group": "P-3m1", "share_of_atoms": 0.455, "formation_energy_eV_per_atom": -0.552, "structure_is_from": "the Materials Project"}], "energy_above_that_mixture_meV_per_atom": 29}, "notes_on_the_results": {"notes": ["DFT reaches this structure both by itself and after a learned potential has taken the relaxation's first steps. No distortion of lower symmetry was looked for, except any that an order of spins or orbitals brings, so the crystal may be unstable against one.", "The formation energy is relative to fcc Ca, fcc Ag, hcp Zn and rhombohedral Sb.", "The CaAgSb in the mixture lies 8 meV per atom below a measured form, which is in space group Pnma (COD 1509165).", "No lower state came from starting with parallel spins.", "It has no gap, as the valence and conduction bands overlap, by at least 0.37 eV.", "With spin–orbit coupling it has no gap, as the valence and conduction bands overlap by at least 0.26 eV. Without it there is none, as they overlap by at least 0.37 eV. The two overlaps come from different k-points, so a change in them needn't all be the coupling's."], "on_the_method": {"known_error": "On compounds with a large volume per atom in our tests, it missed measured formation enthalpies by 0.06 eV per atom and volumes by 1.7% on average. Its competing phases and elements may have used any of our builds. Put on one zero, their energies agreed within 0.13 meV per atom in nine of ten, but about one magnetic run in fifty ended in another state."}}, "run_times": {"relaxation_and_ground_state": ["The learned potential PET-MAD, first guess at the structure, which DFT may not use (11 atoms): 12 s on 4 vCPUs (Intel Xeon).", "r²SCAN+rVV10 single point, 3 runs (11 atoms): from 9 s (144 k-points, light settings) to 11 s (36 k-points, spin-polarised) on 4 vCPUs (AMD EPYC), summing to 30 s.", "r²SCAN+rVV10 single point, 3 runs (11 atoms): from 6 s (144 k-points, spin-polarised, light settings) to 8 s (450 k-points) on 16 vCPUs (AMD EPYC), summing to 21 s.", "r²SCAN+rVV10 relaxation, 2 runs (11 atoms, 5 steps): 13 s (192 k-points) and 16 s (72 k-points) on 16 vCPUs.", "r²SCAN+rVV10 single point with band energies, 4 runs (11 atoms, 225 k-points): from 7 s (bands at 21 k-points) to 34 s (bands at 351 k-points) on 16 vCPUs (AMD EPYC), summing to 66 s.", "r²SCAN+rVV10 single point with density of states (11 atoms, 98 k-points, 784-point k-mesh for the density of states): 12 s on 16 vCPUs (AMD EPYC).", "r²SCAN+rVV10+SOC single point with density of states (11 atoms, 98 k-points, 784-point k-mesh for the density of states): 31 s on 16 vCPUs (AMD EPYC).", "r²SCAN+rVV10+SOC single point with band energies (11 atoms, 98 k-points, bands at 7 k-points): 10 s on 16 vCPUs (AMD EPYC).", "Together these used 48 vCPU-minutes."]}}